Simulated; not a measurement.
{"formula": "Mg3NbPd4", "space_group": "P4/mmm", "property": "relaxed structure and formation energy", "method": {"name": "r²SCAN", "program": "dft", "known_error": "On alloys and other crystals with few anions or none in our tests, it missed measured formation enthalpies by 0.05 eV per atom and volumes by 1.5% on average. Its competing phases and elements may have used any of our builds. Put on one zero, their energies agreed within 0.13 meV per atom in nine of ten, but about one magnetic run in fifty ended in another state."}, "notes": ["A learned potential took the relaxation's first steps, and DFT finished it. No distortion of lower symmetry was looked for, except any that an order of spins or orbitals brings, so the crystal may be unstable against one.", "The hull is built from a list of measured and predicted phases of these elements, in the same method. Most of those were relaxed by a learned potential and then loosely by DFT, which in a few left the potential's cell as it was.", "In our tests the cohesive energies of 22 transition metals missed by 0.4 eV per atom on average, and a compound carries its elements' errors in proportion.", "The states at the Fermi level are averaged over about 0.1 eV.", "A label such as Mg1 counts that element's sites, in the structure's order.", "The formation energy is relative to hcp Mg, bcc Nb and fcc Pd (ferromagnetic in r²SCAN, unlike the real metal; the moments lower that metal by about 10 meV per Pd atom).", "Our list of phases has no other structure of this formula, so none was compared."], "structure": {"cell": {"a": 2.958, "c": 14.382}, "sites": [["Mg", "1a", 0, 0, 0], ["Mg", "2g", 0, 0, 0.2438], ["Nb", "1b", 0, 0, 0.5], ["Pd", "2h", 0.5, 0.5, 0.1218], ["Pd", "2h", 0.5, 0.5, 0.3675]], "relaxed_in": "r²SCAN", "before_relaxation": {"source": "a calculated one from the Alexandria database", "space_group": "P4/mmm", "cell": {"a": 2.98, "c": 14.531}, "sites": [["Mg", "1a", 0, 0, 0], ["Mg", "2g", 0, 0, 0.2456], ["Nb", "1b", 0, 0, 0.5], ["Pd", "2h", 0.5, 0.5, 0.1226], ["Pd", "2h", 0.5, 0.5, 0.3681]]}}, "values": {"formation_energy_eV_per_atom": -0.592, "energy_above_hull_meV_per_atom": 31, "cohesive_energy_eV_per_atom": 4.09, "band_gap_eV": 0.0, "states_at_fermi_level_per_eV_per_atom": 0.4, "unenhanced_sommerfeld_coefficient_mJ_per_K2_per_mol_of_atoms": 0.93, "density_g_per_cm3": 7.81, "volume_Å3_per_atom": 15.73, "magnetic_order": "none", "dimensions_of_bonding": 3, "is_polar": false, "nearest_neighbours_Å": {"Mg–Pd": 2.73, "Nb–Pd": 2.83}, "neighbours": {"Mg1": "8 Pd at 2.73 Å and 4 Mg at 2.96 Å [cuboctahedron]", "Mg2": "8 Pd (4 at 2.73 and 4 at 2.75 Å) and 4 Mg at 2.96 Å [cuboctahedron]", "Nb": "8 Pd at 2.83 Å and 4 Nb at 2.96 Å [cuboctahedron]", "Pd1": "8 Mg at 2.73 Å and 4 Pd at 2.96 Å [cuboctahedron]", "Pd2": "4 Mg at 2.75 Å, 4 Nb at 2.83 Å and 4 Pd at 2.96 Å [cuboctahedron]"}, "shortest_distances_of_other_pairs_Å": {"Mg–Nb": 3.68}, "lowest_mixture_of_other_formulas": [{"formula": "MgPd", "space_group": "Pm-3m", "share_of_atoms": 0.75, "formation_energy_eV_per_atom": -0.717, "structure_is_from": "the Materials Project"}, {"formula": "NbPd2", "space_group": "Immm", "share_of_atoms": 0.125, "formation_energy_eV_per_atom": -0.436, "structure_is_from": "the Materials Project"}, {"formula": "Nb2Pd", "space_group": "Fmmm", "share_of_atoms": 0.125, "formation_energy_eV_per_atom": -0.244, "structure_is_from": "the Materials Project"}], "energy_above_that_mixture_meV_per_atom": 31}, "notes_on_the_results": {"notes": ["No lower state came from starting with parallel or opposed spins."]}, "run_times": {"relaxation_and_ground_state": ["The learned potential PET-MAD, first guess at the structure, which DFT may not use (8 atoms): 14 s on 4 vCPUs (AMD EPYC).", "r²SCAN single point, 9 runs: from 7 s (8 atoms, 288 k-points, light settings) to 95 s (16 atoms, 144 k-points, spin-polarised, light settings) on 4 vCPUs (AMD EPYC), summing to 3.5 min.", "r²SCAN single point (16 atoms, 144 k-points, spin-polarised, light settings): 13 s on 16 vCPUs (AMD EPYC).", "r²SCAN relaxation (8 atoms, 288 k-points, 6 steps): 18 s on 4 vCPUs (AMD EPYC).", "r²SCAN relaxation (8 atoms, 676 k-points, 5 steps): 11 s on 16 vCPUs (AMD EPYC).", "r²SCAN single point with band energies (8 atoms, 507 k-points, bands at 175 k-points): 28 s on 4 vCPUs (AMD EPYC).", "Together these used 25 vCPU-minutes."]}}